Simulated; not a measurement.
{"formula": "SrLaRh2N2", "space_group": "P-4m2", "property": "relaxed structure and formation energy", "method": {"name": "r²SCAN", "program": "dft", "known_error": "On compounds other than oxides and halides in our tests, it missed measured formation enthalpies by 0.06 eV per atom and volumes by 1.6% on average. Its competing phases and elements may have used any of our builds. Put on one zero, their energies agreed within 0.13 meV per atom in nine of ten, but about one magnetic run in fifty ended in another state."}, "notes": ["A learned potential took the relaxation's first steps, and DFT finished it. No distortion of lower symmetry was looked for, except any that an order of spins or orbitals brings, so the crystal may be unstable against one.", "The hull is built from a list of measured and predicted phases of these elements, in the same method. Most of those were relaxed by a learned potential and then loosely by DFT, which in a few left the potential's cell as it was.", "In our tests the cohesive energies of 22 transition metals missed by 0.4 eV per atom on average, and a compound carries its elements' errors in proportion.", "The states at the Fermi level are averaged over about 0.1 eV.", "The formation energy is relative to fcc Sr (ferromagnetic in r²SCAN, unlike the real metal; the moments lower that metal by about 8 meV per Sr atom), double hcp La, fcc Rh and N₂ molecules.", "Our list of phases has no other structure of this formula, so none was compared."], "structure": {"cell": {"a": 3.802, "c": 7.57}, "sites": [["Sr", "1a", 0, 0, 0], ["La", "1d", 0, 0, 0.5], ["Rh", "2f", 0.5, 0.5, 0.2612], ["N", "2g", 0, 0.5, 0.2589]], "relaxed_in": "r²SCAN", "before_relaxation": {"source": "a calculated one from the Open Quantum Materials Database", "space_group": "P-4m2", "cell": {"a": 3.826, "c": 7.516}, "sites": [["Sr", "1a", 0, 0, 0], ["La", "1d", 0, 0, 0.5], ["Rh", "2f", 0.5, 0.5, 0.2613], ["N", "2g", 0, 0.5, 0.2593]]}}, "values": {"formation_energy_eV_per_atom": -0.857, "energy_above_hull_meV_per_atom": 0, "cohesive_energy_eV_per_atom": 5.22, "band_gap_eV": 0.0, "states_at_fermi_level_per_eV_per_atom": 0.32, "unenhanced_sommerfeld_coefficient_mJ_per_K2_per_mol_of_atoms": 0.77, "density_g_per_cm3": 6.99, "volume_Å3_per_atom": 18.24, "magnetic_order": "none", "dimensions_of_bonding": 3, "is_polar": false, "nearest_neighbours_Å": {"Rh–N": 1.9, "La–N": 2.64, "Sr–N": 2.73}, "neighbours": {"Sr": "4 N at 2.73 Å, 8 Rh at 3.34 Å, 2 La at 3.79 Å and 4 Sr at 3.80 Å", "La": "4 N at 2.64 Å, 8 Rh at 3.24 Å, 2 Sr at 3.79 Å and 4 La at 3.80 Å [LaN₄ tetrahedron, angles 92 to 119°]", "Rh": "2 N at 1.90 Å (179° apart), 4 La at 3.24 Å and 4 Sr at 3.34 Å", "N": "2 Rh at 1.90 Å (179° apart), 2 La at 2.64 Å and 2 Sr at 2.73 Å [NRh₂La₂Sr₂ octahedron]"}, "shortest_distances_of_other_pairs_Å": {"Rh–Rh": 3.62}, "lowest_mixture_of_other_formulas": [{"formula": "SrRhN", "space_group": "P4_2/mmc", "share_of_atoms": 0.5, "formation_energy_eV_per_atom": -0.658, "structure_is_from": "Alexandria"}, {"formula": "LaN", "space_group": "I4mm", "share_of_atoms": 0.333, "formation_energy_eV_per_atom": -1.531, "structure_is_from": "our own calculations"}, {"formula": "Rh", "share_of_atoms": 0.167}], "energy_above_that_mixture_meV_per_atom": -18}, "notes_on_the_results": {"notes": ["Through its 4 N, Sr shares edges with 2 La, and corners with 4 Sr (Sr–N–Sr 88°) and 4 La. Through its 4 N, La shares edges with 2 Sr, and corners with 4 Sr and 4 La (La–N–La 92°). That count leaves out Rh.", "The LaN in the mixture lies 12 meV per atom below a measured form, which is in space group Fm-3m (COD 1537959).", "No lower state came from starting with parallel spins. The first, coarse run had moments, which died in the relaxation."]}, "run_times": {"relaxation_and_ground_state": ["The learned potential PET-MAD, first guess at the structure, which DFT may not use (6 atoms): 11 s on 4 vCPUs (Intel Xeon).", "r²SCAN single point, 5 runs (6 atoms): from 8 s (294 k-points, light settings) to 16 s (810 k-points) on 4 vCPUs (AMD EPYC), summing to 57 s.", "r²SCAN relaxation, 3 runs (6 atoms): from 13 s (384 k-points, spin-polarised, 5 steps) to 13 s (810 k-points, 4 steps) on 16 vCPUs (AMD EPYC), summing to 39 s.", "r²SCAN single point with band energies (6 atoms, 400 k-points, bands at 175 k-points): 19 s on 4 vCPUs (AMD EPYC).", "Together these used 16 vCPU-minutes."]}}